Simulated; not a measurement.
{"formula": "La2GaN3", "space_group": "C2/c", "property": "point defect", "of": {"defect": "interstitial La"}, "method": {"name": "HSE06 supercell at one k-point, with the atoms held where r²SCAN left them after a search in PBEsol, and corrected for its size", "program": "VASP 6.6.1, with our DFT code for the band gap and the permittivities, and pydefect 0.10.1 for the correction"}, "notes": ["Charges from +3 to +1 were calculated, in a supercell of 72 atoms whose images lie 10.2 Å apart. There, at one mean-value k-point, away from Γ, VASP relaxed eight defect structures with PBEsol, and then, with r²SCAN, the best at each charge that the defect held. A relaxation stops, often at its first step in the second functional, once it is predicted to gain under 4 meV more in the first or 8 meV in the second, and that gain is counted. One that runs out of steps may have up to 50 meV left. The size correction (after Kumagai and Oba) uses a static permittivity of 35 to 42 by axis.", "Where La has a partly filled d or f shell, its levels are less sure, since its structures and spins come from semilocal functionals, and a hybrid too can misplace such a shell. Much of the conduction-band bottom lies on La, whose 4f levels r²SCAN misplaces, so the defect's levels are less sure than usual.", "Each charge's spin was chosen at a k-point that splits degenerate levels, and in PBEsol unless another came close there, so a higher one may be the true one. Only its likeliest places were calculated, so a lower one may have been missed. Only the nearest neighbours are listed, so longer bonds may be left out.", "The remaining notes are on the crystal's structure and ground state.", "The gap in r²SCAN is typically 20 to 30% too narrow, by our tests."], "caution": "Some of these results are doubtful; see the notes after them.", "values": {"host_band_gap_eV": 2.63, "stable_charges": null, "transition_levels": [{"charges": "+3/+2", "above_valence_band_eV": null, "below_conduction_band_eV": null}, {"charges": "+2/+1", "above_valence_band_eV": null, "below_conduction_band_eV": null}, {"charges": "+1/0", "above_valence_band_eV": null, "below_conduction_band_eV": null}]}, "structure": {"cell": {"a": 5.714, "b": 10.932, "c": 11.993, "beta": 93.48}, "sites": [["La", "8f", 0.2391, 0.1053, 0.4252], ["La", "8f", 0.2395, 0.2068, 0.8491], ["Ga", "8f", 0.2308, 0.4985, 0.3372], ["N", "4e", 0, 0.5982, 0.25], ["N", "4e", 0, 0.9926, 0.25], ["N", "8f", 0.1741, 0.3229, 0.3703], ["N", "8f", 0.2176, 0.1005, 0.0286]], "relaxed_in": "r²SCAN", "starting_structure": "a calculated one from the Materials Project"}, "ground_state": {"method": "r²SCAN", "program": "our DFT code", "energy_above_hull_meV_per_atom": 0, "magnetic_order": "none"}, "notes_on_the_results": {"notes": ["VASP then ran HSE06 on three of the defect's structures and on the perfect cell, with the atoms held. Those are the states that were stable in r²SCAN or might become so, with any other spin that lay lowest in PBEsol but that neither of the two could hold, and the hybrid hasn't tested any other charge. The valence-band top is the perfect cell's highest level, moved by r²SCAN's step from its k-point to the true top, and the gap of 2.6 eV is HSE06's by our DFT code.", "The study in r²SCAN has these doubts. At a charge of +2 the electron settles on La, whose empty 4f levels r²SCAN puts too low, so that charge's energy and levels aren't settled. Whether a charge more negative than +2 is stable isn't known, since that turns on an energy that this method can't give. The hybrid ran only on its structures, so a level beside a charge of +2 isn't settled here either.", "A carrier is widely spread in the hybrid. In so small a cell its exchange with itself and the size correction then make its level too deep, so that isn't settled.", "As the Fermi level rises through the gap, the defect's charge seems to go from +3 to +2, then +1, then 0. (+3/+2) isn't settled, and came out 2.45 eV above the valence-band top and 0.17 eV below the conduction-band bottom. (+2/+1) isn't settled: at a charge of +1, a further electron may well be held like the one before it, but this method can't show by how much. (+1/0) isn't settled: at a charge of +1, a further electron may well be held like the one before it, but this method can't show by how much. It isn't known whether the defect can turn negative.", "Counting from the valence-band top, the study from r²SCAN's energies, in the same gap, has (+3/+2) at 2.34 eV; (+2/+1) not settled; (+1/0) not settled. That study's energy at a charge of +2 isn't plain r²SCAN's, whose self-interaction tends to spread a carrier. The trapped electron's energy is taken from its orbital, as calculated in the same structure without that carrier. Not all of that study's levels are settled.", "At a charge of +3, it has 3 N at 2.29 to 2.45 Å, and 2 La atoms have moved 0.7 Å away from it. At a charge of +2, with one unpaired electron and 53% of the atoms' spin on two La, it has 3 N at 2.29 to 2.48 Å, and 2 La atoms have moved 0.7 to 0.8 Å away from it.", "At a charge of +2 a carrier has a wide orbital, which in so small a cell gains up to 0.12 eV too much by exchange with itself, so it may be bound that much less.", "HSE06 often makes so wide a gap too narrow, by a few tenths of an eV or, in the widest, by over 2 eV, so levels may lie further from one edge or both than is given, and one just inside the true gap may be missed."], "on_the_method": {"known_error": "This sort of defect wasn't checked systematically, but donors' levels deeper than 0.1 eV were 0.3 eV from measured ones on average, and anion vacancies' 0.5 eV."}}, "run_times": {"this_property": ["Our DFT code, r²SCAN single point (24 atoms, 30 k-points): 16 s on 4 vCPUs (AMD EPYC).", "Our DFT code, HSE06 single point with band energies (24 atoms, 30 k-points, bands at 3 k-points): 4.5 min on 16 vCPUs (AMD EPYC).", "Our DFT code, r²SCAN single point with band energies (24 atoms, 75 k-points, bands at 4 k-points): 12 s on 16 vCPUs (AMD EPYC).", "Our DFT code, r²SCAN DFPT Γ-point phonons, permittivity and Born charges with their ground state (24 atoms, 48 k-points, further k-points of its own for the field's response): 1.7 min on 16 vCPUs (AMD EPYC).", "pydefect, finite-size charge corrections, 18 runs: 2 to 5 s each on 4 vCPUs (AMD EPYC), summing to 54 s.", "Its runs, timed or not, include those on the perfect crystal, and the semilocal search for the defect's structures."]}}